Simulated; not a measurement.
{"fragment": "H", "formula": "H", "covered_by": "O*, 12 in the cell, or 12.3 a nm²", "face": "CsCl-type RuSi(110)", "about": "Part of a network of reactions for the thermal atomic layer deposition of RuSi on itself. The slab was cut from the crystal at rev-vdW-DF2's lattice (a = 2.931 Å), and is 6.3 Å thick, with its lowest 50% of atoms held and Ru and Si outermost. In rev-vdW-DF2 it had the lowest surface energy of 8 endings of 5 low-index faces that aren't polar, each in its smallest cell, at chemical potentials midway between those of the film's equilibria with its two neighbouring solids. In rev-vdW-DF2's tests of this slab with Cl, CO and an adatom, a finer k-mesh than the energies' moved an energy of adsorption by up to 0.03 eV (1.5%), a wider cell (where the site was the same) by 0.02 eV (1.1%), and more held layers by 0.04 eV (2.2%), where the percentages are of those energies' mean size. The film is taken to be this form of the crystal, though it may grow in another, or be amorphous.", "method": "Plane-wave PAW DFT in our DFT code. rev-vdW-DF2 made the structures and vibrations, from starts that learned potentials proposed, and r²SCAN+rVV10, optB88-vdW and RPBE are single points on those structures. optB88-vdW is close kin to rev-vdW-DF2, so their agreement shows little. RPBE has no dispersion, so it binds large fragments too weakly, to the slab and to each other. A star marks what is adsorbed. Energies are electronic, with no zero-point energy unless they say so. PET-MAD ran with D3 dispersion. The slab is Ru32Si32, with its lowest 32 atoms held, in a cell of 0.97 nm² by 22.5 Å, with a dipole correction. Its k-mesh is 2×2 shifted for structures and 3×3 for energies, which are extrapolated from a Gaussian smearing of 0.2 eV. Each energy had a search for lower electronic states. rev-vdW-DF2's also tested for a magnet, and the other methods have spin only where it found one. In a bond or a structure the slab's atoms are marked (s) and the layer's (l), and z is from the slab's highest atom under the layer alone. Atoms count as bonded within 1.22 times the sum of their covalent radii plus 0.1 Å, and hollows of different stacking aren't told apart. Wavenumbers are with the slab held still, so by the reduced mass the stretch of a bond to one of its atoms is too low, by up to about half where that atom is much the lighter. The layer is held still too, so the stretch of a heavy atom's bond to one of its light atoms can be several times too low. The layer's copies are spectators, and whatever the equation names is added to them. Every structure has that same count, which stay whole on the slab but are arranged anew, and its energy is taken against the layer alone, as its own search arranged it, which needn't be the lowest way. What is added can squeeze the spectators into the rest of a small cell, which can cost more than on a wide face at this coverage. Only a metal atom that is added, bare or in a complex, may bond to spectators, and not if one of its ligands is their like. Any other bond to one counts as another species, and so as another step. Whether such a layer would form, or last at a process's temperature, isn't tested here.", "the_layer_alone_in_rev-vdW-DF2": {"copies_by_their_bonds": {"O to 2 Si": 6, "O to 2 Ru and 1 Si": 4, "O to 1 Ru and 2 Si": 2}, "it_rebuilds_the_face": "It moves atoms of the slab by up to about 1.5 Å."}, "known_errors": ["Against 9 binding energies of H, O and small molecules on Ru, Rh and Ir, derived from measurements, the mean absolute error was 0.33 eV (29% of the mean size) in rev-vdW-DF2, 0.49 (43%) in r²SCAN+rVV10, 0.33 (29%) in optB88-vdW and 0.29 (25%) in RPBE. In rev-vdW-DF2, all of them were too strong. RPBE's error is mostly that of NH₃ and two alkanes, which it binds too weakly or not at all. In rev-vdW-DF2, 7 differences between them of over 0.2 eV (0.61 on average) were 25% off, and 100% had the right sign. So rev-vdW-DF2 missed our pass mark (0.2 eV and 25%, with differences under 50% off and 85% right in sign). Trends between faces are barely tested. No measured case had a halogen, a precursor or a large ligand, or was on Mo or a compound.", "That check is of clean faces. Among spectators only two values were checked, water's binding among O on Ru and CO's barrier to burning among O on Rh (with 0.44 of a layer, against the measured 0.5), and the mean absolute error was 0.18 eV (20% of the mean size) in rev-vdW-DF2, 0.33 (37%) in r²SCAN+rVV10, 0.18 (21%) in optB88-vdW and 0.27 (30%) in RPBE. These are too few for a pass.", "A lower arrangement may exist. A fragment that is no step's reactant has seldom had such a start.", "Of 161 random states and tops on covered faces, a search twice as long from another seed found one lower by over 0.1 eV for 29 (18%), by 1.12 eV at most, and only a higher one for 25. It found one for 1 of the 2 that had none.", "In 14 random cases with no spin in the narrower cells, VASP's r²SCAN+rVV10 gave the saddles' heights over their two ends within 0.008 eV of this program's on average (1.0% of their mean size), and 0.04 eV at worst."], "search": "The learned potential PET-MAD relaxed 128 starts, and then 64 changes to the lowest. Some were set aside, as it bonded to a spectator (4 starts). Another learned potential relaxed the lowest again. DFT relaxed 4 of the proposed structures.", "reaction": "0.5 H2(g) → H*", "its_energy_eV": {"covered": {"rev-vdW-DF2": -0.18, "r²SCAN+rVV10": -0.21, "optB88-vdW": -0.1, "RPBE": 0.0, "range": "0.21 eV, 171% of their mean size (0.11 eV without RPBE)", "signs": "too near zero to tell"}, "clean": {"rev-vdW-DF2": -0.22, "r²SCAN+rVV10": -0.28, "optB88-vdW": -0.19, "RPBE": -0.09}}, "rise_from_the_clean_face_eV": {"rev-vdW-DF2": 0.04, "r²SCAN+rVV10": 0.07, "optB88-vdW": 0.09, "RPBE": 0.09, "range": "0.05 eV, of values near zero (0.05 eV without RPBE)", "signs": "agree"}, "in_rev-vdW-DF2": {"bonded": "H to 2 Ru", "bonded_on_the_clean_face": "H to 1 Ru", "bonds_to_the_slab_Å": {"H1–Ru(s)": [1.7, 1.8]}, "bader_charge_e": -0.16, "work_function_eV": {"the_layer_alone": 5.86, "with_it": 5.75}, "wavenumbers_cm-1": "613 1201 1449", "to_the_nearest_spectators_Å": ["H1–O(l) 2.40", "H1–O(l) 2.50", "H1–O(l) 2.91"], "structure_Å": "H1 0.00 0.00 -1.79; Ru(s) -0.29 0.13 -3.56; Ru(s) 1.46 -0.79 -1.45; O(l) -1.93 -0.38 -0.42; O(l) -0.23 2.06 -0.39; O(l) 0.20 -0.05 1.11"}, "notes_on_the_results": {"doubts": ["H*, with the layer, moves an atom of the slab by about 1.58 Å, so it doesn't simply lie on the face as that was cut.", "In rev-vdW-DF2 2 of 4 starts of H* didn't stay as they were. The lowest of those moved an atom of the surface by 2.2 Å, 0.19 eV above the given state."]}, "run_times": ["a search for a fragment's layers with the learned potential PET-MAD (84 atoms): 2,364 s on 16 vCPUs (AMD EPYC).", "anneals by molecular dynamics, and relaxations with a learned potential, and not DFT (76 atoms): 105 s on one shared H100.", "relaxations with a learned potential, and not DFT, 2 runs (76 to 77 atoms): 3 s each on one shared H100.", "rev-vdW-DF2 relaxation of a slab in our DFT code, 8 runs (76 to 77 atoms): 55 to 216 s each on 16 vCPUs (AMD EPYC, Intel Xeon).", "rev-vdW-DF2 single point on a slab in our DFT code, with a search for lower electronic states, 3 runs (76 to 77 atoms): 40 to 358 s each on 16 vCPUs (AMD EPYC, Intel Xeon).", "a search for a fragment's poses with the learned potential PET-MAD (65 atoms): 61 s on 16 vCPUs (AMD EPYC).", "a search for a fragment's poses among spectators with the learned potential PET-MAD (77 atoms): 371 s on 16 vCPUs (AMD EPYC).", "r²SCAN+rVV10 single point on a slab in our DFT code, with a search for lower electronic states, 2 runs (76 to 77 atoms): 117 to 122 s each on 16 vCPUs (AMD EPYC).", "optB88-vdW single point on a slab in our DFT code, with a search for lower electronic states, 2 runs (76 to 77 atoms): 40 to 51 s each on 16 vCPUs (AMD EPYC).", "RPBE single point on a slab in our DFT code, with a search for lower electronic states, 2 runs (76 to 77 atoms): 22 to 35 s each on 16 vCPUs (AMD EPYC).", "rev-vdW-DF2 force constants of an adsorbate by finite differences in our DFT code (77 atoms): 86 s on 16 vCPUs (AMD EPYC)."]}